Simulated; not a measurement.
{"formula": "BaYbCdSb2", "space_group": "Cmc2_1", "property": "plasma frequency and Fermi velocity", "method": {"name": "r²SCAN+rVV10", "program": "The DFT code and BoltzTraP2 26.3.1", "known_error": "In our tests on 28 metals, its plasma frequencies missed the measured ones by 13% in the median and were mostly too high, most of all in the magnets Fe and FeSn, at 1.7 and 2.6 times the measured."}, "notes": ["BoltzTraP2 interpolated the bands from 307 irreducible k-points. The sums over the Fermi surface are at 300 K, without spin–orbit coupling. The plasma frequency is Drude's, unscreened. All electrons are taken to have one mean free path λ, which isn't calculated. Correlations that make electrons heavier are left out.", "r²SCAN+rVV10 puts ytterbium's filled 4f states too high, so the real crystal may be a semiconductor, with no Fermi surface.", "The remaining notes are on the crystal's structure and ground state.", "r²SCAN binds trivalent Yb too weakly, by about 0.6 eV for each Yb atom beyond its usual error, and divalent YbCl₂ by 0.4, in our tests against measurement."], "caution": "Some of these results are doubtful; see the notes after them.", "values": {"plasma_frequency_eV": 0.68, "rms_fermi_velocity_1e5_m_per_s": 1.7, "resistivity_times_mean_free_path_1e-16_ohm_m2": 297, "lowest_plasma_frequency_eV": 0.38, "highest_plasma_frequency_eV": 1.02, "resistivity_times_mean_free_path_along_best_axis_1e-16_ohm_m2": 158, "resistivity_times_mean_free_path_along_worst_axis_1e-16_ohm_m2": 634}, "structure": {"cell": {"a": 4.71, "b": 18.678, "c": 7.322}, "sites": [["Ba", "4a", 0, 0.1974, 0], ["Yb", "4a", 0, 0.0194, 0.302], ["Cd", "4a", 0, 0.4055, 0.1324], ["Sb", "4a", 0, 0.165, 0.5118], ["Sb", "4a", 0, 0.4418, 0.5235]], "relaxed_in": "r²SCAN+rVV10", "starting_structure": "a calculated one from the Materials Project"}, "ground_state": {"method": "r²SCAN+rVV10", "program": "dft", "energy_above_hull_meV_per_atom": 0, "magnetic_order": "none"}, "notes_on_the_results": {"notes": ["The plasma frequency is 1.02 eV along a, 0.47 along c and 0.38 along b, with a root mean square of 0.68. On their own k-mesh, these sums have 0.20 states per eV and atom at the Fermi level.", "The resistivity times λ is 158 × 10⁻¹⁶ Ω m² along a, 456 along c and 634 along b, with a harmonic mean of 297.", "In this method it has few carriers, whose number rests on a slight overlap of the bands, so these figures are only rough.", "The remaining notes are on the crystal's structure and ground state.", "r²SCAN puts ytterbium's filled 4f states too high, which often closes a gap. In that functional the crystal's electrons nearly fill whole bands, so the real one may well be a semiconductor.", "Spin–orbit coupling takes the ground state's density of states at the Fermi level from 0.26 to 3.45 per eV per atom. So large a change may come from a sharp peak, and is then unreliable."]}, "run_times": {"this_property": ["r²SCAN+rVV10 single point with band energies, 5 runs (10 atoms, 162 k-points): from 46 s (bands at 51 k-points) to 95 s (bands at 320 k-points) on 16 vCPUs (AMD EPYC), summing to 5.8 min.", "BoltzTraP2, band interpolation and Boltzmann transport, 3 runs (10 atoms, 16 bands): from 5 s (51 irreducible k-points) to 6 s (307 irreducible k-points) on 4 vCPUs (AMD EPYC), summing to 17 s.", "Together these used 94 vCPU-minutes."]}}